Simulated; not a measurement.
{"title": "Ag dissolved in HfN", "series": ["Ag in conducting nitrides, between the sites", "Ag in conducting nitrides, on a metal's site", "Ag in conducting nitrides, on a non-metal's site", "Guests in HfN, between the sites", "Guests in HfN, on the Hf site", "Guests in HfN, on the N site"], "method": "Plane-wave PAW DFT in our DFT code, in a neutral periodic cell of the ideal crystal, of fixed size, at 0 K, with no zero-point energy or spin–orbit coupling. The learned potential PET-OMat-S 1.0 proposed starting structures, and gives none of the values. r²SCAN relaxed them with quicker settings: a 2×2×2 k-mesh, a smearing of 0.2 eV, coarser grids, larger cores for a host's late metals, and plane waves that fade out around 390 eV. r²SCAN's energies are single points at those structures, on a 6×6×6 mesh (interpolated from a coarser one) with that cutoff at 510 eV and a search for lower electronic and magnetic states, and are extrapolated from a smearing of 0.1 eV to none. PBEsol, RPBE and optB86b-vdW gave single points on the coarse mesh, with spin only where r²SCAN has moments and with those structures stretched to each one's own lattice, and take r²SCAN's correction for the mesh.", "definitions": "A solution energy is that of putting one guest atom in the crystal, and is positive where that costs energy. The guest comes from face-centred cubic Ag. A removed host atom goes to a reservoir at either of two limits. Each is where the host meets that pure element (hexagonal close-packed Hf; N₂ gas) or, if that comes first, where the other element's vacancies cost nothing. Each method has its own limits, which are named as in r²SCAN. These are outer bounds, which ignore antisites, the host's other compounds and any that the guest would form. A relaxation volume is by how much the defect would swell a free crystal, from the cell's pressure. The strain energy is roughly what that swelling would take off the solution energy, and hasn't been taken off. A route's highest saddle includes the making of any vacancy, and so is its activation energy in equilibrium, along its easiest direction. Routes and sites that aren't listed aren't compared, and may be lower.", "known_errors": "These solution energies haven't been checked against measurements. Interstitials' barriers in compounds haven't been checked against measurements. In compounds, activation energies were on average 51% off the measured ones, and 9 of 10 were too high. That misses our mark for the values. In tests, a final mesh 1.6 times as dense moved 9 solution energies by 0.03 eV on average (0.9% of their size, and 0.06 eV at most). Cells of twice the size moved 15 solution energies by 0.05 eV on average (1.4% of their size, and 0.19 eV at most). VASP in our DFT code's place moved 9 solution energies by 0.01 eV on average (0.3% of their size, and 0.03 eV at most).", "host": {"name": "HfN", "structure": "rock salt", "space_group": "Fm-3m (225)", "r²SCAN lattice constants, Å": [4.526, 4.526, 4.526], "r²SCAN bulk modulus, GPa": 282, "supercell": "128 sites, at least 12.8 Å from their images", "formation energy, eV per atom": {"r²SCAN": -1.88, "PBEsol": -1.88, "RPBE": -1.46, "optB86b-vdW": -1.88}, "r²SCAN mean Bader charges, e": {"Hf": 2.02, "N": -2.02}, "r²SCAN chemical potentials, in eV from the pure elements'": {"Hf-rich (where N vacancies cost nothing)": {"Hf": -0.43, "N": -3.33}, "N-rich (where Hf vacancies cost nothing)": {"Hf": -1.31, "N": -2.44}}}, "sites": {"on the Hf site": {"solution energy, eV": {"against pure Hf": {"r²SCAN": 4.27, "PBEsol": 4.83, "RPBE": 4.15, "optB86b-vdW": 4.6}, "Hf-rich (where N vacancies cost nothing)": {"r²SCAN": 3.85, "PBEsol": 4.48, "RPBE": 3.78, "optB86b-vdW": 4.28}, "N-rich (where Hf vacancies cost nothing)": {"r²SCAN": 2.96, "PBEsol": 2.58, "RPBE": 3.01, "optB86b-vdW": 2.62}}, "agreement": "r²SCAN, PBEsol, RPBE and optB86b-vdW put its value against pure Hf from 4.15 to 4.83 eV, a spread of 16% of r²SCAN's value.", "in r²SCAN": {"guest's nearest atoms' distances, Å": {"N": [2.4, 2.4, 2.4, 2.4, 2.4, 2.4]}, "guest's Bader charge, e": 0.46, "guest's Bader volume, Å³": 13.9, "guest's moment, μB": 0.0, "relaxation volume, Å³": 3.5, "those distances in the perfect crystal, Å": {"N": [2.26, 2.26, 2.26, 2.26, 2.26, 2.26]}, "guest's distance from the site, Å": 0.0, "largest move of a host atom, Å": 0.13, "strain energy of the fixed cell, eV": 0.01, "atoms around the guest (x y z from it, Å)": "N -2.40 0.00 0.00; N 0.00 2.40 0.00; N 0.00 -2.40 0.00; N 0.00 0.00 -2.40; N 0.00 0.00 2.40; N 2.40 0.00 0.00; Hf -2.24 0.00 2.24; Hf -2.24 2.24 0.00; Hf 0.00 -2.24 2.24; Hf 0.00 2.24 -2.24; Hf 2.24 -2.24 0.00; Hf 2.24 0.00 -2.24; Hf -2.25 -2.25 0.00; Hf -2.25 0.00 -2.25; Hf 0.00 2.25 2.25; Hf 0.00 -2.25 -2.25; Hf 2.25 2.25 0.00; Hf 2.25 0.00 2.25"}}, "on the N site": {"solution energy, eV": {"against pure N": {"r²SCAN": 9.01, "PBEsol": 8.7, "RPBE": 7.95, "optB86b-vdW": 8.69}, "Hf-rich (where N vacancies cost nothing)": {"r²SCAN": 5.68, "PBEsol": 5.29, "RPBE": 5.4, "optB86b-vdW": 5.25}, "N-rich (where Hf vacancies cost nothing)": {"r²SCAN": 6.57, "PBEsol": 7.19, "RPBE": 6.17, "optB86b-vdW": 6.91}}, "agreement": "r²SCAN, PBEsol, RPBE and optB86b-vdW put its value against pure N from 7.95 to 9.01 eV, a spread of 12% of r²SCAN's value.", "in r²SCAN": {"guest's nearest atoms' distances, Å": {"Hf": [2.49, 2.49, 2.49, 2.49, 2.49, 2.49]}, "guest's Bader charge, e": -1.54, "guest's Bader volume, Å³": 19.3, "guest's moment, μB": 0.0, "relaxation volume, Å³": 16.8, "those distances in the perfect crystal, Å": {"Hf": [2.26, 2.26, 2.26, 2.26, 2.26, 2.26]}, "guest's distance from the site, Å": 0.0, "largest move of a host atom, Å": 0.23, "strain energy of the fixed cell, eV": 0.17, "atoms around the guest (x y z from it, Å)": "Hf 0.00 -2.49 0.00; Hf -2.49 0.00 0.00; Hf 2.49 0.00 0.00; Hf 0.00 0.00 2.49; Hf 0.00 0.00 -2.49; Hf 0.00 2.49 0.00; N 2.29 2.29 0.00; N -2.29 0.00 -2.29; N -2.29 -2.29 0.00; N 0.00 2.29 2.29; N 0.00 -2.29 -2.29; N 2.29 0.00 2.29; N -2.29 2.29 0.00; N 2.29 0.00 -2.29; N 0.00 2.29 -2.29; N -2.29 0.00 2.29; N 2.29 -2.29 0.00; N 0.00 -2.29 2.29"}}, "added, as an interstitial": {"solution energy, eV": {"r²SCAN": 10.94, "PBEsol": 10.93, "RPBE": 10.36, "optB86b-vdW": 10.76}, "agreement": "r²SCAN, PBEsol, RPBE and optB86b-vdW put it from 10.36 to 10.94 eV, a spread of 5% of r²SCAN's value.", "in r²SCAN": {"form": "The guest is on a site of N, 0.16 Å from its centre. An atom of N (2.0 Å from the guest) lies off the sites, 2.01 Å from an atom of Hf.", "guest's nearest atoms' distances, Å": {"N": [2.03], "Hf": [2.44, 2.44, 2.44, 2.57, 2.57, 2.57]}, "guest's Bader charge, e": -1.11, "guest's Bader volume, Å³": 17.5, "guest's moment, μB": 0.0, "relaxation volume, Å³": 27.6, "atoms around the guest (x y z from it, Å)": "N -1.17 -1.17 1.17; Hf 2.44 -0.09 0.09; Hf -0.09 2.44 0.09; Hf -0.09 -0.09 -2.44; Hf -0.10 -2.56 0.09; Hf -2.56 -0.10 0.09; Hf -0.09 -0.09 2.56; N 2.21 2.21 0.09; N -0.09 2.21 -2.21; N 2.21 -0.09 -2.21; N 2.18 -0.10 2.39; N -0.10 2.18 2.39; N -0.09 -2.39 -2.18; N -2.39 -0.09 -2.18; N 2.18 -2.40 0.09; N -2.40 2.18 0.09", "strain energy of the fixed cell, eV": 0.45}}}, "compared": {"Hf-rich (where N vacancies cost nothing)": {"lowest of these sites": {"r²SCAN": "Hf site", "PBEsol": "Hf site", "RPBE": "Hf site", "optB86b-vdW": "Hf site"}, "each route's highest saddle over the guest on its lowest site, eV": {"as an interstitial": {"r²SCAN": 9.03, "PBEsol": 8.26, "RPBE": 8.49, "optB86b-vdW": 8.34}, "by Hf vacancies": {"r²SCAN": 4.55, "PBEsol": 5.55, "RPBE": 4.11, "optB86b-vdW": 5.27}, "by N vacancies": {"r²SCAN": 4.92, "PBEsol": 4.01, "RPBE": 4.45, "optB86b-vdW": 4.12}}, "lowest of these routes": {"r²SCAN": "by Hf vacancies", "PBEsol": "by N vacancies", "RPBE": "by Hf vacancies", "optB86b-vdW": "by N vacancies"}}, "N-rich (where Hf vacancies cost nothing)": {"lowest of these sites": {"r²SCAN": "Hf site", "PBEsol": "Hf site", "RPBE": "Hf site", "optB86b-vdW": "Hf site"}, "each route's highest saddle over the guest on its lowest site, or in a pair with a vacancy where that lies lower, eV": {"as an interstitial": {"r²SCAN": 9.91, "PBEsol": 10.17, "RPBE": 9.27, "optB86b-vdW": 10.01}, "by Hf vacancies": {"r²SCAN": 3.66, "PBEsol": 3.66, "RPBE": 3.36, "optB86b-vdW": 3.62}, "by N vacancies": {"r²SCAN": 7.58, "PBEsol": 9.72, "RPBE": 6.76, "optB86b-vdW": 9.11}}, "such a pair's depth under the lowest site, with its vacancy paid for and with no clusters, eV": {"on Hf sites": {"r²SCAN": -0.02, "PBEsol": 0.01, "RPBE": 0.02, "optB86b-vdW": 0.01}}, "lowest of these routes": {"r²SCAN": "by Hf vacancies", "PBEsol": "by Hf vacancies", "RPBE": "by Hf vacancies", "optB86b-vdW": "by Hf vacancies"}}}, "run_times": ["r²SCAN relaxation of the perfect supercell, in our DFT code (128 atoms): 129 s on 16 vCPUs (AMD EPYC).", "r²SCAN single points at the full cutoff, on the fine mesh with a search for lower electronic states, and on the coarse mesh, in our DFT code, 5 runs (128 to 129 atoms): 49 to 58 s each on one H100.", "single points in PBEsol, RPBE, optB86b-vdW, in our DFT code, 4 runs (128 to 129 atoms): 206 to 1,372 s each on 8 vCPUs (AMD EPYC).", "relaxations of a reference crystal or molecule in each functional, in our DFT code, 8 runs (1 to 2 atoms): 8 to 22 s each on 8 vCPUs (AMD EPYC).", "a search for single sites' forms with the learned potential PET-OMat-S 1.0, which only proposes structures, 2 runs (128 atoms): 106 to 146 s each on 4 vCPUs (AMD EPYC).", "r²SCAN relaxations of one site, in our DFT code, 2 runs (128 atoms): 213 to 266 s each on 8 vCPUs (AMD EPYC).", "r²SCAN single points at the full cutoff, on the fine mesh with a search for lower electronic states, and on the coarse mesh, in our DFT code (128 atoms): 1,247 s on 32 vCPUs (AMD EPYC 9755).", "a search for forms and paths with the learned potential PET-OMat-S 1.0, which only proposes structures (129 atoms): 1,271 s on 8 vCPUs (AMD EPYC).", "a stretch of the search for the lowest path, which is many r²SCAN relaxations and elastic bands, in our DFT code, 3 runs (129 atoms): 3 to 3,932 s each on 16 vCPUs (AMD EPYC).", "single points in HSE06, in our DFT code (129 atoms): 92 s on one H200."]}